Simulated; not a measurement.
{"formula": "PbSbF7", "space_group": "P-1", "property": "Mössbauer parameters", "of": {"nucleus": "121Sb"}, "method": {"name": "r²SCAN+rVV10", "program": "dft", "known_error": "In our tests its isomer shifts missed 16 measured ones by 0.5 mm/s on average, and its quadrupole couplings missed 83 measured ones of various elements, three of them Sb's, by 10% in the median."}, "notes": ["The parameters are for atoms at rest. Velocities are for the γ ray of 37.13 keV. The coupling is eQVzz, for the ground level's tabulated quadrupole moment Q of −543 mb (Stone, IAEA, INDC(NDS)-0833, 2021).", "The isomer shift is against InSb, from the density at the nucleus by a straight line that is fitted to the measured shifts of 16 sites. In our tests that line put InSb itself at +0.47 mm/s, and not at zero. How well it ranks similar crystals hasn't been tested.", "Spin–orbit coupling is left out, which can move the gradients at and beside Pb and Sb. In our tests it moved some heavy elements' by next to nothing, and Bi's in Bi₂Se₃ by over half.", "The remaining notes are on the crystal's structure and ground state.", "Without spin–orbit coupling, the gap in r²SCAN+rVV10 of a halide of Tl or Pb is typically about 10% too narrow."], "structure": {"cell": {"a": 4.682, "b": 7.351, "c": 7.562, "alpha": 106.57, "beta": 102.34, "gamma": 90.37}, "sites": [["Pb", "2i", 0.1668, 0.3529, 0.295], ["Sb", "2i", 0.352, 0.1832, 0.7824], ["F", "2i", 0.049, 0.0551, 0.8398], ["F", "2i", 0.1124, 0.1857, 0.5456], ["F", "2i", 0.2093, 0.4188, 0.8987], ["F", "2i", 0.2809, 0.5641, 0.5916], ["F", "2i", 0.3458, 0.6858, 0.2743], ["F", "2i", 0.4126, 0.8016, 0.976], ["F", "2i", 0.4838, 0.9458, 0.6688]], "relaxed_in": "r²SCAN+rVV10", "starting_structure": "a calculated one from the Materials Project"}, "values": {"sites": {"Sb": {"isomer_shift_mm_per_s": 10.0, "quadrupole_coupling_mm_per_s": -0.89, "Vzz_1e21_V_per_m2": 2.02, "asymmetry": 0.16, "Vzz_axis": "at 64° to its shortest bond (to F)"}}}, "ground_state": {"method": "r²SCAN+rVV10", "program": "dft", "energy_above_hull_meV_per_atom": 0, "magnetic_order": "none"}, "notes_on_the_results": {"notes": ["By Löwdin's projections, Sb's valence shell holds 0.88 s and 1.48 p electrons, of which the p orbital along the axis of Vzz holds 0.49 electrons, and the two across it 0.49 each on average. These counts move charge from anions to cations, so they compare only between sites with like neighbours, and to about 0.03 electron. In our tests an imbalance of under 0.2 electron followed the gradient poorly. In a few test crystals an s electron was worth about −19 mm/s of shift, and a p electron +1."]}, "run_times": {"this_property": ["r²SCAN+rVV10 single point with electric field gradients (18 atoms, 160 k-points): 13 s on 16 vCPUs (AMD EPYC).", "r²SCAN+rVV10 single point (18 atoms, 160 k-points): 16 s on 16 vCPUs (AMD EPYC).", "Together these used 7.7 vCPU-minutes."]}}